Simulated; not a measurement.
{"formula": "Sr2RhF7", "space_group": "P2_1/c", "property": "effective masses", "method": {"name": "r²SCAN without spin–orbit coupling or phonons, as the bare bands' conductivity masses, averaged over each edge's carriers at 300 K", "program": "The DFT code and BoltzTraP2 26.3.1"}, "notes": ["A carrier's mass is the harmonic mean over directions.", "The distance to the next band is the least at one k-point, among the states within 0.1 eV of the edge.", "A density-of-states mass gives the effective density of states at 300 K, and can lie under the conductivity mass where a band isn't parabolic.", "Values are capped at 50 mₑ. A heavier mass is only rough, and the interpolation's noise can make it far too light.", "Coordinates of k are in the reciprocal axes of the conventional cell.", "The remaining notes are on the crystal's structure and ground state.", "In our tests on compounds of Rh, Ir, Pd, Pt or Au with oxygen or a halogen, the gap in r²SCAN was typically 30 to 50% narrower than HSE06's, which may itself be too wide."], "caution": "Some of these results are doubtful; see the notes after them.", "values": {"electron_mass_mₑ": 8.8, "electron_masses_by_direction_mₑ": {"at 2° from the normal to the bc plane": 4.7, "along b": 11, "at 2° from c": 28}, "electron_density_of_states_mass_mₑ": 7.8, "effective_density_of_conduction_states_at_300_K_per_cm3": 5.4e+20, "conduction_bottom_at": "zone-boundary point k = (0.5, 0, 0)", "distance_to_the_next_conduction_band_eV": 0.0, "hole_mass_mₑ": "over 50", "hole_masses_by_direction_mₑ": {"at 9° from [101]": "over 50", "along b": "over 50", "at 23° from a": "over 50"}, "hole_density_of_states_mass_mₑ": 30, "effective_density_of_valence_states_at_300_K_per_cm3": 4.1e+21, "valence_top_at": "near k = (0.33, 0, −0.23)", "distance_to_the_next_valence_band_eV": 0.0}, "structure": {"cell": {"a": 5.513, "b": 11.676, "c": 8.63, "beta": 90.76}, "sites": [["Sr", "4e", 0.2259, 0.0595, 0.1542], ["Sr", "4e", 0.2328, 0.7078, 0.054], ["Rh", "4e", 0.3121, 0.1327, 0.6796], ["F", "4e", 0.0128, 0.227, 0.7132], ["F", "4e", 0.1043, 0.6054, 0.5114], ["F", "4e", 0.1334, 0.5149, 0.1762], ["F", "4e", 0.2367, 0.1642, 0.4585], ["F", "4e", 0.3851, 0.5543, 0.8734], ["F", "4e", 0.4189, 0.1017, 0.8966], ["F", "4e", 0.4864, 0.7243, 0.313]], "relaxed_in": "r²SCAN", "starting_structure": "a calculated one from the Materials Project"}, "ground_state": {"method": "r²SCAN", "program": "dft", "energy_above_hull_meV_per_atom": 0, "magnetic_order": "none"}, "notes_on_the_results": {"notes": ["The valence band comes within 0.02 eV of its top at the zone-boundary point k = (0.5, 0, 0) too.", "Holes, whose edge lies at a point near k = (0.33, 0, −0.23): 54 mₑ at 9° from [101], 69 along b and 130 at 23° from a, with a harmonic mean of 74. Their band comes within 0.02 eV of that edge at the zone-boundary point k = (0.5, 0, 0), where the gap counts as direct. Their density-of-states mass, with all bands and valleys, is 30.0 mₑ. At the edge's own wavevector, the next band lies 0.04 eV lower. Among the states within 0.1 eV of the edge, that vertical distance falls to zero.", "The gap of these bands, 2.62 eV, is well under HSE06's with spin–orbit coupling, 4.45, but HSE06 can overstate the gaps of such compounds, so either may be the nearer.", "A check of the slopes at some points suggests that the interpolation makes the holes about 11% too heavy."], "on_the_method": {"known_error": "We have no test on bands as narrow as its electrons' and holes', whose masses depend strongly on the functional, and whose real carriers often hop as small polarons."}}, "run_times": {"this_property": ["r²SCAN single point with band energies, 5 runs (40 atoms, 16 k-points): from 22 s (bands at 29 k-points) to 2.0 min (bands at 320 k-points) on 16 vCPUs (AMD EPYC), summing to 5.5 min.", "r²SCAN single point with band energies (40 atoms, 16 k-points, bands at 1 k-point): 26 s on 4 vCPUs (AMD EPYC).", "BoltzTraP2, band interpolation and Boltzmann transport (40 atoms, 20 bands, 186 irreducible k-points): 7 s on 4 vCPUs (AMD EPYC).", "Together these used 90 vCPU-minutes."]}}